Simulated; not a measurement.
{"formula": "C12H6Br2Cu2FeN8", "space_group": "C2/c", "property": "relaxed structure and formation energy", "method": {"name": "r²SCAN+rVV10", "program": "dft", "known_error": "On molecular and organic crystals with hydrogen in our tests, none with a Hubbard U, it put 14 formation energies 0.1 eV per atom below their measured enthalpies, and made volumes 5% too small, on average. Its competing phases and elements may have used any of our builds. Put on one zero, their energies agreed within 0.13 meV per atom in nine of ten, but about one magnetic run in fifty ended in another state."}, "notes": ["The hull is built from a list of measured and predicted phases of these elements, in the same method. Most of those were relaxed by a learned potential and then loosely by DFT, which in a few left the potential's cell as it was.", "In our tests the cohesive energies of 22 transition metals missed by 0.4 eV per atom on average, and a compound carries its elements' errors in proportion.", "An organic compound can lie far above the hull and still keep, since its bonds change only over high barriers.", "The groups are judged by their atoms' distances, and leave out bonds to metals.", "A label such as C1 counts that element's sites, in the structure's order.", "Our list of phases has no other structure of this formula, so none was compared.", "r²SCAN+rVV10 puts Cu's and Ag's filled d levels too high, so such a compound's gap is typically 0.6 to 1.1 eV too narrow, and can close."], "caution": "Some of these results are doubtful; see the notes after them.", "values": {"formation_energy_eV_per_atom": 0.128, "energy_above_hull_meV_per_atom": 336, "cohesive_energy_eV_per_atom": 5.07, "band_gap_eV": 1.13, "gap_is_direct": false, "least_direct_gap_eV": 1.24, "density_g_per_cm3": 2.55, "volume_Å3_per_atom": 12.71, "magnetic_order": "none", "covalent_groups_of_non_metals_per_formula_unit": {"CN": 4, "C4H3BrN2": 2}, "dimensions_of_bonding": 3, "is_polar": false, "nearest_neighbours_Å": {"C–H": 1.08, "C–N": 1.17, "Cu–C": 1.88, "C–Br": 1.88, "Fe–N": 1.9}, "neighbours": {"Cu": "3 C (1 at 1.88, 1 at 2.01 and 1 at 2.08 Å), 1 N at 2.07 Å and 1 Cu at 2.42 Å [CuC₃N tetrahedron, uneven bonds, angles 95 to 126°]", "Fe": "6 N (2 at 1.90, 2 at 1.91 and 2 at 1.94 Å) [FeN₆ octahedron]", "C1": "1 N at 1.17 Å and 2 Cu at 2.01 and 2.08 Å", "C2": "1 N at 1.33 Å, 1 C at 1.39 Å (N–C–C 123°) and 1 Br at 1.88 Å", "C3": "1 N at 1.17 Å and 1 Cu at 1.88 Å (N–C–Cu 171°)", "C4, C5 and C6": "1 H at 1.08 Å, 1 N at 1.34 to 1.35 Å and 1 C at 1.38 to 1.39 Å (N–C–C 121 to 123°)", "N1": "2 C at 1.33 and 1.34 Å (116° apart) and 1 Cu at 2.07 Å", "N2 and N3": "1 C at 1.17 Å and 1 Fe at 1.90 to 1.91 Å (C–N–Fe 167 to 170°)", "N4": "2 C at 1.34 and 1.35 Å (117° apart) and 1 Fe at 1.94 Å", "H1, H2 and H3": "1 C at 1.08 Å", "Br": "1 C at 1.88 Å"}, "lowest_mixture_of_other_formulas": [{"formula": "C", "share_of_atoms": 0.387}, {"formula": "NH4Br", "space_group": "P-43m", "share_of_atoms": 0.29, "formation_energy_eV_per_atom": -0.6, "structure_is_from": "the Materials Project"}, {"formula": "N2", "space_group": "P4_2/mnm", "share_of_atoms": 0.185, "formation_energy_eV_per_atom": -0.047, "structure_is_from": "the Materials Project"}, {"formula": "Cu", "share_of_atoms": 0.065}, {"formula": "FeN", "space_group": "F-43m", "share_of_atoms": 0.048, "formation_energy_eV_per_atom": -0.187, "structure_is_from": "the Materials Project"}, {"formula": "FeBr2", "space_group": "P-3m1", "share_of_atoms": 0.024, "formation_energy_eV_per_atom": -0.7, "structure_is_from": "the Materials Project"}], "energy_above_that_mixture_meV_per_atom": 336}, "structure": {"cell": {"a": 13.172, "b": 9.22, "c": 12.991, "beta": 92.11}, "sites": [["Cu", "8f", 0.0665, 0.1192, 0.6882], ["Fe", "4c", 0.25, 0.25, 0], ["C", "8f", 0.0804, 0.1621, 0.8453], ["C", "8f", 0.1218, 0.3389, 0.5273], ["C", "8f", 0.1393, 0.0403, 0.1397], ["C", "8f", 0.1455, 0.4225, 0.6903], ["C", "8f", 0.1521, 0.4717, 0.489], ["C", "8f", 0.1765, 0.4451, 0.1539], ["N", "8f", 0.119, 0.3116, 0.6277], ["N", "8f", 0.1419, 0.2079, 0.9041], ["N", "8f", 0.1845, 0.1291, 0.0967], ["N", "8f", 0.1821, 0.4209, 0.0521], ["H", "8f", 0.1439, 0.4003, 0.7719], ["H", "8f", 0.1561, 0.4898, 0.4073], ["H", "8f", 0.1994, 0.3578, 0.2052], ["Br", "8f", 0.087, 0.1917, 0.4321]], "relaxed_in": "r²SCAN+rVV10", "before_relaxation": {"source": "a measured one from the Crystallography Open Database", "space_group": "C2/c", "cell": {"a": 13.614, "b": 9.307, "c": 13.21, "beta": 92.37}, "sites": [["Cu", "8f", 0.0634, 0.1158, 0.6871], ["Fe", "4c", 0.25, 0.25, 0], ["C", "8f", 0.0807, 0.1643, 0.8484], ["C", "8f", 0.1224, 0.3406, 0.5265], ["C", "8f", 0.1393, 0.0431, 0.1396], ["C", "8f", 0.1474, 0.4215, 0.6873], ["C", "8f", 0.1541, 0.4708, 0.489], ["C", "8f", 0.1791, 0.4482, 0.1517], ["N", "8f", 0.119, 0.3122, 0.6253], ["N", "8f", 0.1417, 0.2082, 0.9031], ["N", "8f", 0.1841, 0.1288, 0.0975], ["N", "8f", 0.1841, 0.4233, 0.0517], ["H", "8f", 0.1455, 0.408, 0.757], ["H", "8f", 0.1546, 0.4849, 0.4193], ["H", "8f", 0.1973, 0.3762, 0.1976], ["Br", "8f", 0.0864, 0.1953, 0.4329]]}}, "measured": ["Measured at 296 K: a = 13.614 Å, b = 9.307 Å, c = 13.210 Å and β = 92.37° (Kucheriv et al., Acta Crystallographica E, 2018; COD 2242772). The relaxed volume is 5.7% smaller. In the measured cell, the relaxed fractional coordinates put every atom but H within 0.06 Å of its measured place, and every H within 0.22 Å. A measured place of H is often rough, above all where it was found with X-rays, which hardly see H and put it too near the atom that it is bonded to."], "notes_on_the_results": {"notes": ["DFT reaches this structure both by itself and after a learned potential has taken the relaxation's first steps. No distortion of lower symmetry was looked for, except any that an order of spins or orbitals brings, so the crystal may be unstable against one.", "Its volume ends 6% smaller than in the measured structure from which it began.", "The formation energy is relative to fcc Cu, ferromagnetic bcc Fe, graphite, N₂ molecules, H₂ molecules and solid Br₂.", "No moments survive from a start with parallel spins. The first, coarse run had moments, which died in the relaxation.", "The band gap is indirect, from Γ to the zone-boundary point k = (1, 0, 0). The least direct gap lies at a point near k = (0.6, 0, 0.07). Here k is in the reciprocal axes of the conventional cell."]}, "run_times": {"relaxation_and_ground_state": ["The learned potential PET-OMat, first guess at the structure, which DFT may not use (62 atoms): 22 s on 4 vCPUs (AMD EPYC).", "r²SCAN+rVV10 single point, 24 runs: from 12 s (62 atoms, 30 k-points, light settings) to 2.0 min (124 atoms, 30 k-points, spin-polarised, light settings) on 16 vCPUs, summing to 17 min.", "r²SCAN+rVV10 relaxation, 11 runs: from 32 s (62 atoms, 30 k-points, spin-polarised, 2 steps) to 4.3 min (124 atoms, 18 k-points, spin-polarised, 10 steps) on 16 vCPUs (AMD EPYC), summing to 16 min.", "r²SCAN+rVV10 single point with band energies, 2 runs (62 atoms, 16 k-points): 22 s (bands at 50 k-points) and 37 s (bands at 58 k-points) on 16 vCPUs (AMD EPYC).", "Together these used 9.2 vCPU-hours."]}}